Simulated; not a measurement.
{"formula": "V9O17", "space_group": "P1", "property": "orbital make-up of the electronic states", "method": {"name": "r²SCAN+U (U = 1 eV on V), with Löwdin's projections of the states", "program": "our DFT code", "known_error": "In our tests on eleven compounds of Cr to Ni, VASP's U, which acts on other orbitals than our DFT code's, gave the d states 1 to 9 points more of the valence edge, in one made the lowest empty state another band's, and moved the d states' centre up by up to 0.4 eV and the anion's p down by up to 0.6 in the five where those were compared, while another choice of orbitals often changes a share by 10 to 60% of itself."}, "notes": ["Our DFT code projects the states on free atoms' orbitals, made orthogonal by Löwdin's method, and our own script averages over energy, so counts and shares are approximate.", "A shell's centre is the mean energy of the middle 80% of its filled states, over all its element's atoms, and its marks are the means around their 10% and 90% points. Its count includes its share of the bonds, so a formally empty shell has one too.", "What a shell has below the lowest energy that is counted, as in the 2s bands of N, O and F, is left out, so its count can be short.", "Energies are from the valence-band top, and states are counted down to −12 eV. A shell may have gaps between its marks, so its centre is a mean and needn't be a level. Weight in a distant band can pull a mark far out, and the centre too.", "The U lowers the filled states of the shell that it acts on and raises the empty ones, so these figures depend on its size.", "The shares of the highest filled and the lowest empty state are means over any states that are degenerate with them. Those within 0.3 eV can differ, since a flatter band nearby can outweigh that state.", "The rest of the states lies in shells that aren't named, such as most elements' outer s, or in no orbital, as between the atoms. Most metals' empty p shells aren't projected on, so their neighbours' counts and shares take in part of that weight.", "The remaining notes are on the crystal's structure and ground state.", "In our tests on oxides, the gap in r²SCAN with a U missed measured ones by 0.5 eV on average, and was about as often too wide as too narrow.", "r²SCAN+U can choose the wrong magnetic order, or give one to a crystal that really has none."], "caution": "The crystal's structure or ground state is in some doubt; see the notes after the results.", "structure": {"cell": {"a": 5.459, "b": 6.96, "c": 14.544, "alpha": 96.26, "beta": 90.55, "gamma": 108.09}, "sites": [["V", "1a", 0, 0, 0], ["V", "1a", -0.0051, 0.496, 0.9968], ["V", "1a", 0.0992, 0.4933, 0.5642], ["V", "1a", 0.097, 1.0024, 0.57], ["V", "1a", 0.1383, 0.4011, 0.7694], ["V", "1a", 0.138, 0.9065, 0.7733], ["V", "1a", 0.241, 0.8793, 0.3444], ["V", "1a", 0.2491, 0.3836, 0.3387], ["V", "1a", 0.4127, 0.2847, 0.1187], ["V", "1a", 0.4116, 0.7871, 0.117], ["V", "1a", 0.5343, 0.7891, 0.6842], ["V", "1a", 0.5437, 0.2908, 0.689], ["V", "1a", 0.5851, 0.2034, 0.892], ["V", "1a", 0.5773, 0.7036, 0.8894], ["V", "1a", 0.6744, 0.1888, 0.4502], ["V", "1a", 0.6746, 0.6904, 0.4526], ["V", "1a", 0.8264, 0.0689, 0.2238], ["V", "1a", 0.8307, 0.5764, 0.2256], ["O", "1a", 0.0271, 0.8491, 0.4529], ["O", "1a", 0.0563, 0.6241, 0.1218], ["O", "1a", 0.1023, 0.2688, 0.0332], ["O", "1a", 0.1306, 0.5894, 0.3111], ["O", "1a", 0.1314, 0.1285, 0.7075], ["O", "1a", 0.1833, 0.2448, 0.2192], ["O", "1a", 0.1851, 0.7773, 0.6291], ["O", "1a", 0.2193, 0.0421, 0.8883], ["O", "1a", 0.2903, 0.7049, 0.7974], ["O", "1a", 0.2939, 0.0028, 0.0749], ["O", "1a", 0.3058, 0.5227, 0.4747], ["O", "1a", 0.3699, 0.1734, 0.3821], ["O", "1a", 0.3701, 0.4893, 0.6572], ["O", "1a", 0.3623, 0.6509, 0.9795], ["O", "1a", 0.4448, 0.1449, 0.5689], ["O", "1a", 0.4625, 0.9037, 0.2352], ["O", "1a", 0.4859, 0.4058, 0.8216], ["O", "1a", 0.5183, 0.5613, 0.145], ["O", "1a", 0.5425, 0.89, 0.4242], ["O", "1a", 0.5402, 0.0542, 0.7497], ["O", "1a", 0.6051, 0.5483, 0.334], ["O", "1a", 0.6201, 0.3277, 0.0051], ["O", "1a", 0.7002, 0.9877, 0.9235], ["O", "1a", 0.7042, 0.2833, 0.1923], ["O", "1a", 0.7218, 0.8243, 0.5898], ["O", "1a", 0.7677, 0.9404, 0.1012], ["O", "1a", 0.7843, 0.4759, 0.4994], ["O", "1a", 0.7878, 0.7787, 0.7729], ["O", "1a", 0.8649, 0.4129, 0.6815], ["O", "1a", 0.8829, 0.2129, 0.3575], ["O", "1a", 0.8862, 0.7141, 0.9543], ["O", "1a", 0.9352, 0.3548, 0.8678], ["O", "1a", 0.9636, 0.1975, 0.5386], ["O", "1a", 0.9532, 0.8742, 0.2676]], "relaxed_in": "r²SCAN+U (U = 1 eV on V)", "starting_structure": "a calculated one from the Materials Project"}, "values": {"filled_shells": {"V 3d": {"electrons_per_atom": 3.0, "centre_eV": -3.76, "lower_mark_eV": -6.7, "upper_mark_eV": -0.5}, "O 2p": {"electrons_per_atom": 4.9, "centre_eV": -4.64, "lower_mark_eV": -6.7, "upper_mark_eV": -2.7}}, "shares_within_0.3_eV_of_the_valence_band_top_percent": {"V 3d": 77, "O 2p": 21, "the rest": 2}, "shares_within_0.3_eV_of_the_conduction_band_bottom_percent": {"V 3d": 83, "O 2p": 15, "the rest": 2}, "shares_of_the_highest_filled_state_percent": {"V 3d": 73, "O 2p": 26, "the rest": 2}, "shares_of_the_lowest_empty_state_percent": {"V 3d": 86, "O 2p": 13, "the rest": 1}, "other_spins_edge_below_the_valence_band_top_eV": 1.78, "other_spins_edge_above_the_conduction_band_bottom_eV": 1.11, "top_and_bottom_have_opposite_spins": false}, "ground_state": {"method": "r²SCAN+U", "program": "our DFT code", "energy_above_hull_meV_per_atom": 9, "magnetic_order": "ferromagnetic"}, "notes_on_the_results": {"notes": ["The remaining notes are on the crystal's structure and ground state.", "The electrons with a U may settle in several states, and this is the lowest that a search found in this cell."]}, "run_times": {"this_property": ["Our DFT code, r²SCAN+U single point with density of states (52 atoms, 126 k-points, 396-point k-mesh for the density of states, spin-polarised): 43 min on 16 vCPUs (AMD EPYC)."]}}